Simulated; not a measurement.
{"formula": "CsF", "space_group": "Fm-3m", "property": "Seebeck coefficient against doping and temperature", "of": {"carriers": "electrons"}, "method": {"name": "Boltzmann equation at a constant relaxation time, on HSE06's bands with spin–orbit coupling, as our own script fitted them to its levels and r²SCAN's", "program": "The DFT code and BoltzTraP2 26.3.1", "known_error": "In our only tests with gaps over 1 eV in r²SCAN, on three oxides and TiCoSb, whose gaps reach 2.2 eV, it fell short of all 14 measured coefficients, typically by a third."}, "notes": ["BoltzTraP2 interpolated the bands from 122 k-points that symmetry leaves distinct, and misses further points near the edges by about 1 meV.", "Each mass is that of one parabolic band with as many electrons and the same conductivity or Seebeck coefficient.", "While one sign of carrier conducts, the coefficient depends on how the relaxation time changes with energy, and not on its length. The second set of values has scattering in proportion to the density of states, which in doped crystals missed measurements by more, nearly always falling short, and sometimes had the wrong sign.", "Doping only moves the Fermi level in the static crystal's bands, which is crude at 10²¹ per cm³. Phonon drag and polarons are left out, and whether the crystal can be so doped or so heated isn't calculated.", "The remaining notes are on the crystal's structure and ground state.", "The gap of a halide in r²SCAN is typically 25 to 35% too narrow, by our tests."], "caution": "Some of these results are doubtful; see the notes after them.", "values": {"net_doping_per_cm3": [1e+18, 1e+19, 1e+20, 1e+21], "seebeck_coefficient_microvolt_per_K": {"300 K": [-382, -193, -62, -41], "600 K": [-482, -289, -139, -78], "900 K": [-569, -375, -210, -109]}, "seebeck_coefficient_with_scattering_by_density_of_states_microvolt_per_K": {"300 K": [-333, -152, -29, -21], "600 K": [-419, -226, -57, -31], "900 K": [-472, -276, -97, -38]}, "conductivity_over_relaxation_time_1e18_per_ohm_m_s": {"300 K": [0.067, 0.66, 6.3, 50], "600 K": [0.065, 0.64, 6.1, 50], "900 K": [0.061, 0.6, 5.8, 49]}, "fermi_level_above_the_conduction_band_bottom_eV": {"300 K": [-0.05, 0.02, 0.18, 0.46], "600 K": [-0.15, -0.03, 0.15, 0.45], "900 K": [-0.29, -0.11, 0.11, 0.43]}, "conductivity_mass_in_electron_masses": {"300 K": [0.42, 0.42, 0.45, 0.56], "600 K": [0.44, 0.44, 0.46, 0.57], "900 K": [0.46, 0.47, 0.49, 0.58]}, "seebeck_mass_in_electron_masses": {"300 K": [0.42, 0.42, 0.45, 1.4], "600 K": [0.46, 0.47, 0.59, 1.4], "900 K": [0.6, 0.61, 0.75, 1.3]}, "highest_power_factor_over_relaxation_time_1e10_W_per_m_K2_s": {"300 K": 8.7, "600 K": 30, "900 K": 58}, "doping_at_that_power_factor_per_cm3": {"300 K": 6e+20, "600 K": 1e+21, "900 K": 1e+21}, "seebeck_coefficient_at_that_power_factor_microvolt_per_K": {"300 K": -51, "600 K": -79, "900 K": -109}, "with_a_coefficient_of_at_least_100_microvolt_per_K": {"highest_power_factor_over_relaxation_time_1e10_W_per_m_K2_s": {"300 K": 2.7, "600 K": 28}, "doping_at_that_power_factor_per_cm3": {"300 K": 2e+19, "600 K": 5e+20}, "seebeck_coefficient_at_that_power_factor_microvolt_per_K": {"300 K": -130, "600 K": -100}}, "gap_of_these_bands_eV": 7.23}, "structure": {"cell": {"a": 6.012}, "sites": [["Cs", "4a", 0, 0, 0], ["F", "4b", 0.5, 0.5, 0.5]], "relaxed_in": "r²SCAN", "starting_structure": "a measured one from the Crystallography Open Database"}, "ground_state": {"method": "r²SCAN", "program": "dft", "energy_above_hull_meV_per_atom": 0, "magnetic_order": "none"}, "notes_on_the_results": {"notes": ["The bands are r²SCAN's, corrected by a fit to HSE06's own levels at 58 k-points. Near the edges the fit misses a point that is left out of it by about 1 meV, on average.", "The bands have a gap of 7.23 eV, against a gap of 6.12 eV in r²SCAN with spin–orbit coupling.", "Within 0.3 eV of their bottom, the conduction bands have minima at Γ (one valley) and at X (3 valleys, 0.28 eV higher). Valleys with a barrier of under 15 meV between them count as one.", "The highest power factor is sought among the dopings of 10¹⁷ to 10²¹ per cm³ that give the coefficient the carriers' own sign, and leave the Fermi level within 0.5 eV of the gap. At 900 K it is still rising at one of those limits. At 300 and 600 K its coefficient is under 100 μV/K in size, so the carriers' own conduction of heat would leave a poor thermoelectric."]}, "run_times": {"this_property": ["r²SCAN+SOC single point with band energies, 4 runs (2 atoms, 6×6×6 k-mesh): from 5 s (bands at 10 k-points) to 9 s (bands at 114 k-points) on 4 vCPUs (Intel Xeon), summing to 29 s.", "Gaussian-process model of a hybrid's correction to the bands, 3 runs: 1 to 2 s each on 4 vCPUs, summing to 4 s.", "HSE06+SOC single point with band energies, 2 runs (2 atoms, 5×5×5 k-mesh, light settings): 12 s (bands at 20 k-points) and 13 s (bands at 28 k-points) on 16 vCPUs (Intel Xeon).", "BoltzTraP2, band interpolation and Boltzmann transport (2 atoms, 4 bands, 122 irreducible k-points): 9 s on 4 vCPUs (AMD EPYC).", "BoltzTraP2, band interpolation and search for valleys (2 atoms, 4 bands, 122 irreducible k-points): 7 s on 4 vCPUs (AMD EPYC).", "Together these used 9.9 vCPU-minutes."]}}